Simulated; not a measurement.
{"formula": "ThPdAl", "space_group": "P-62m", "property": "relaxed structure and formation energy", "method": {"name": "r²SCAN", "program": "our DFT code", "known_error": "On alloys and other crystals with few anions or none in our tests, it missed measured formation enthalpies by 0.05 eV per atom and volumes by 1.5% on average. Its competing phases and elements may have used one too. Put on one zero, their energies agreed within 0.13 meV per atom in nine of ten, but about one magnetic run in fifty ended in another state."}, "notes": ["A learned potential took the relaxation's first steps, and DFT finished it. No distortion of lower symmetry was looked for, except any that an order of spins or orbitals brings, so the crystal may be unstable against one.", "The values with spin–orbit coupling rest on a further run, with no atom moved. All the others leave it out. In our tests on ThN and ThTe, the coupling raised the formation energy by 0.01 eV per atom in our DFT code, but by 0.06 and 0.03 in VASP.", "The hull is built from a list of measured and predicted phases of these elements, in the same method. Most of those were relaxed by a learned potential and then loosely by DFT, which in a few left the potential's cell as it was.", "In our tests the cohesive energies of 22 transition metals missed by 0.4 eV per atom on average, and a compound carries its elements' errors in proportion.", "In our tests the cohesive energies of Th to Cm missed by up to 1 eV per atom.", "The states at the Fermi level are averaged over about 0.1 eV.", "A label such as Pd1 counts that element's sites, in the structure's order.", "The formation energy is relative to fcc Th, fcc Pd (ferromagnetic in r²SCAN, unlike the real metal; the moments lower it by about 10 meV per atom) and fcc Al.", "Our list of phases has no other structure of this formula, so none was compared.", "Thorium has no stable isotope, so this crystal is radioactive."], "structure": {"cell": {"a": 7.261, "c": 4.216}, "sites": [["Th", "3f", 0.4222, 0, 0], ["Pd", "1a", 0, 0, 0], ["Pd", "2d", "1/3", "2/3", 0.5], ["Al", "3g", 0.7708, 0, 0.5]], "relaxed_in": "r²SCAN", "before_relaxation": {"source": "a calculated one from the Materials Project", "space_group": "P-62m", "cell": {"a": 7.261, "c": 4.214}, "sites": [["Th", "3f", 0.4219, 0, 0], ["Pd", "1a", 0, 0, 0], ["Pd", "2d", "1/3", "2/3", 0.5], ["Al", "3g", 0.7709, 0, 0.5]]}}, "values": {"formation_energy_eV_per_atom": -0.828, "energy_above_hull_meV_per_atom": 0, "cohesive_energy_eV_per_atom": 5.37, "band_gap_eV": 0.0, "states_at_fermi_level_per_eV_per_atom": 0.45, "unenhanced_sommerfeld_coefficient_mJ_per_K2_per_mol_of_atoms": 1.05, "density_g_per_cm3": 9.46, "volume_Å3_per_atom": 21.38, "magnetic_order": "none", "formation_energy_with_spin_orbit_eV_per_atom": -0.839, "band_gap_with_spin_orbit_eV": 0.0, "states_at_fermi_level_with_spin_orbit_per_eV_per_atom": 0.44, "dimensions_of_bonding": 3, "is_polar": false, "nearest_neighbours_Å": {"Pd–Al": 2.69, "Th–Pd": 3.03}, "neighbours": {"Th": "5 Pd (4 at 3.03 and 1 at 3.07 Å), 6 Al (2 at 3.29 and 4 at 3.39 Å) and 4 Th at 3.76 Å", "Pd1": "6 Al at 2.69 Å and 3 Th at 3.07 Å", "Pd2": "3 Al at 2.87 Å and 6 Th at 3.03 Å", "Al": "4 Pd (2 at 2.69 and 2 at 2.87 Å), 2 Al at 2.88 Å and 6 Th (2 at 3.29 and 4 at 3.39 Å)"}, "lowest_mixture_of_other_formulas": [{"formula": "ThPd2Al3", "space_group": "P6/mmm", "share_of_atoms": 0.667, "formation_energy_eV_per_atom": -0.894, "structure_is_by_analogy": true}, {"formula": "Th7Pd3", "space_group": "P6_3mc", "share_of_atoms": 0.278, "formation_energy_eV_per_atom": -0.465, "structure_is_by_analogy": true}, {"formula": "ThPd", "space_group": "Pnma", "share_of_atoms": 0.056, "formation_energy_eV_per_atom": -0.765, "structure_is_from": "the Materials Project"}], "energy_above_that_mixture_meV_per_atom": -61}, "notes_on_the_results": {"notes": ["The relaxed crystal is itself among the listed phases, one from the Materials Project, and the Materials Project or the COD lists a sample in its space group.", "No lower state came from starting with parallel or opposed spins."]}, "run_times": {"relaxation_and_ground_state": ["Our DFT code, r²SCAN single point, 11 runs: from 13 s (9 atoms, 225 k-points, light settings) to 49 s (18 atoms, 5×5×5 k-mesh, spin-polarised, light settings) on 4 vCPUs, summing to 4.9 min.", "Our DFT code, r²SCAN single point, 3 runs (18 atoms, spin-polarised, light settings): from 34 s (180 k-points) to 39 s (162 k-points) on 16 vCPUs (AMD EPYC), summing to 1.8 min.", "Our DFT code, r²SCAN relaxation (9 atoms, 225 k-points, 5 steps): 38 s on 4 vCPUs (Intel Xeon).", "Our DFT code, r²SCAN single point with band energies (9 atoms, 360 k-points, bands at 120 k-points): 18 s on 16 vCPUs (AMD EPYC).", "Our DFT code, r²SCAN single point with density of states (9 atoms, 112 k-points, 896-point k-mesh for the density of states): 26 s on 4 vCPUs (AMD EPYC).", "Our DFT code, r²SCAN+SOC single point with density of states (9 atoms, 112 k-points, 896-point k-mesh for the density of states): 36 s on 16 vCPUs (AMD EPYC).", "Together these used 67 vCPU-minutes."]}}